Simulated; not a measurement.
{"formula": "MgZn7Se8", "space_group": "F-43m", "property": "electronic permittivity and Born charges", "method": {"name": "HSE06 perturbation theory, with the ions held, on the structure from r²SCAN", "program": "dft", "known_error": "In our tests of HSE06 on 19 crystals without moments, the electronic permittivity was typically 2% from the measured one, and at worst 35% too low."}, "notes": ["Those differ slightly, which adds to the error of any difference between the runs, and can by itself fail a check.", "The indices and the reflectance, at normal incidence, hold well below the gap and above the vibrations, and the polarisability is by Clausius and Mossotti's relation.", "Tensors have x along a and y in the plane of a and b, and a Born tensor is that of the atom at its site's listed position, with a row for each direction of the field. An element's sites are numbered in the structure's order.", "The structure's stability wasn't tested in HSE06.", "The remaining notes are on the crystal's structure and ground state.", "The gap in r²SCAN is typically 20 to 30% too narrow, by our tests."], "structure": {"cell": {"a": 11.402}, "sites": [["Mg", "4a", 0, 0, 0], ["Zn", "4b", 0.5, 0.5, 0.5], ["Zn", "24g", 0, 0.25, 0.25], ["Se", "16e", 0.128, 0.128, 0.128], ["Se", "16e", 0.6251, 0.6251, 0.6251]], "relaxed_in": "r²SCAN", "starting_structure": "an ordered model of a disordered alloy, made by putting other elements into a structure from the Materials Project or the Crystallography Open Database and relaxing it with the learned potential PET-OMat"}, "values": {"electronic_permittivity": 5.81, "refractive_index": 2.41, "principal_refractive_indices": [2.41, 2.41, 2.41], "birefringence": 0.0, "reflectance_below_the_gap": 0.171, "electronic_polarisability_Å3_per_formula_unit": 54.5, "electronic_permittivity_tensor": [[5.81, 0, 0], [0, 5.81, 0], [0, 0, 5.81]], "born_charges_e": [{"site": "Mg", "mean": 1.87}, {"site": "Zn1", "mean": 2.07}, {"site": "Zn2", "mean": 2.06, "tensor": [[2.19, 0, 0], [0, 1.99, -0.09], [0, -0.09, 1.99]]}, {"site": "Se1", "mean": -1.99, "tensor": [[-1.99, 0.12, 0.12], [0.12, -1.99, 0.12], [0.12, 0.12, -1.99]]}, {"site": "Se2", "mean": -2.08}]}, "ground_state": {"method": "r²SCAN", "program": "dft", "energy_above_hull_meV_per_atom": 9, "magnetic_order": "none"}, "run_times": {"this_property": ["HSE06 single point (16 atoms, 16 k-points): 19 s on 16 vCPUs (AMD EPYC).", "HSE06 DFPT permittivity and Born charges with their ground state, 2 runs (16 atoms, 2×2×2 k-mesh for the exact exchange in that response): 12 min (4×4×4 k-mesh, 8×8×8 k-mesh for the field's response in a reduced basis) and 16 min (16 k-points, 16-point k-mesh for the field's response in a reduced basis) on 32 vCPUs (AMD EPYC).", "r²SCAN DFPT permittivity and Born charges with their ground state (16 atoms, 16 k-points): 2.3 min on 4 vCPUs (AMD EPYC).", "r²SCAN DFPT permittivity and Born charges with their ground state (16 atoms, 4×4×4 k-mesh, 4×4×4 k-mesh for the density and further k-points of its own for the field's response): 29 s on 16 vCPUs (AMD EPYC).", "Together these used 15 vCPU-hours."]}}